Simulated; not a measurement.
{"formula": "Sc4RuGa", "space_group": "P4/mmm", "property": "magnetic ground state among collinear orders", "method": {"name": "r²SCAN", "program": "dft", "known_error": "On metals with no moment on V to Ni or in an f shell in our tests, it told rightly whether a magnet has a net moment or is an antiferromagnet in 4 of 7, gave moments to 7 of 18 that have no magnetic order, and made weak magnets' moments several times too large. Its competing phases and elements may have used any of our builds. Put on one zero, their energies agreed within 0.13 meV per atom in nine of ten, but about one magnetic run in fifty ended in another state."}, "notes": ["The moments are spins alone, and a site's is that within a sphere whose radius is about 0.4 of its atom's shortest bond.", "A label such as Sc1 counts that element's sites, in the structure's order.", "r²SCAN can give a metal moments that are too large, or that the real one lacks, and can choose the wrong order."], "caution": "Some of these results are doubtful; see the notes after them.", "values": {"magnetic_order": "antiferromagnetic", "kind_of_order_is_decided_in_this_method": true, "net_moment_μB_per_formula_unit": 0.0, "site_moments_μB": {"Sc1": [0.44, -0.44], "Sc2": [0.13, -0.13], "Ru": [0.1, -0.1]}, "list_of_orders": [{"order": "the ground state's order (spins opposed in none of the Sc1–Sc1 pairs at 3.25 Å and all at 3.57 Å)", "energy_meV_per_magnetic_atom": -16.0}, {"order": "spins opposed in 1/4 of the Sc1–Sc1 pairs at 3.25 Å and none at 3.57 Å", "energy_meV_per_magnetic_atom": -7.1}, {"order": "spins opposed in all of the Sc2–Sc2 pairs at 3.02 Å, none of the Sc1–Sc1 pairs at 3.25 Å and all at 3.57 Å", "energy_meV_per_magnetic_atom": -2.6}, {"order": "parallel spins", "energy_meV_per_magnetic_atom": 0}]}, "structure": {"cell": {"a": 3.275, "c": 11.238}, "sites": [["Sc", "2g", 0, 0, 0.3431], ["Sc", "2h", 0.5, 0.5, 0.1339], ["Ru", "1a", 0, 0, 0], ["Ga", "1d", 0.5, 0.5, 0.5]], "relaxed_in": "r²SCAN", "starting_structure": "a calculated one from the Alexandria database"}, "ground_state": {"method": "r²SCAN", "program": "dft", "energy_above_hull_meV_per_atom": 74}, "notes_on_the_results": {"notes": ["By their coarse meshes of k-points, the list's energies can be several meV off.", "Spins are parallel out to 3.28 Å, and opposed in all of the Sc1–Sc1 pairs at 3.53 Å and in none at 4.63 Å. The spins form (001) layers 3.5 to 7.7 Å apart, two up and two down.", "This is the lowest state found from 14 collinear starts. The list's distances and energies, per magnetic atom, are from rougher runs with fewer k-points, on the structure relaxed from parallel spins. With the two compared states relaxed and with the full k-points, this state lies 23 meV per magnetic atom below parallel spins. The list leaves out further states, from +3.4 up. The atoms that count as magnetic here are half of the Sc."]}}